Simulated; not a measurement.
{"formula": "C12H14N2O6P2Zn", "space_group": "P-1", "property": "effective masses", "method": {"name": "r²SCAN+rVV10 without spin–orbit coupling or phonons, as the bare bands' conductivity masses, averaged over each edge's carriers at 300 K", "program": "The DFT code and BoltzTraP2 26.3.1"}, "notes": ["A carrier's mass is the harmonic mean over directions.", "The distance to the next band is the least at one k-point, among the states within 0.1 eV of the edge.", "A density-of-states mass gives the effective density of states at 300 K, and can lie under the conductivity mass where a band isn't parabolic.", "Values are capped at 50 mₑ. A heavier mass is only rough, and the interpolation's noise can make it far too light.", "Coordinates of k are in the reciprocal axes of the conventional cell.", "The remaining notes are on the crystal's structure and ground state.", "The gap in r²SCAN+rVV10 is typically 20 to 30% too narrow, by our tests."], "caution": "Some of these results are doubtful; see the notes after them.", "values": {"electron_mass_mₑ": 11, "electron_masses_by_direction_mₑ": {"at 3° from [10−1]": 4.0, "at 28° from a": 43, "normal to the ac plane": "over 50"}, "electron_mass_within_layers_mₑ": 7.4, "electron_density_of_states_mass_mₑ": 11, "effective_density_of_conduction_states_at_300_K_per_cm3": 9.8e+20, "conduction_bottom_at": "Γ", "distance_to_the_next_conduction_band_eV": 0.05, "hole_mass_mₑ": 5.5, "hole_masses_by_direction_mₑ": {"at 12° from a": 2.8, "at 13° from c": 5.8, "at 2° from the normal to the ac plane": "over 50"}, "hole_mass_within_layers_mₑ": 3.8, "hole_density_of_states_mass_mₑ": 4.2, "effective_density_of_valence_states_at_300_K_per_cm3": 2.1e+20, "valence_top_at": "zone-boundary point k = (0.5, 0, −0.5)", "distance_to_the_next_valence_band_eV": 0.13}, "structure": {"cell": {"a": 5.486, "b": 10.639, "c": 12.299, "alpha": 97.1, "beta": 90.41, "gamma": 103.28}, "sites": [["N", "2i", 0.0223, 0.016, 0.328], ["N", "2i", 0.4047, 0.076, 0.202], ["H", "2i", -0.0185, 0.395, 0.9324], ["H", "2i", 0.0845, 0.7078, 0.2674], ["H", "2i", 0.0974, 0.9264, 0.9523], ["H", "2i", 0.1038, 0.5323, 0.761], ["H", "2i", 0.1594, 0.5962, 0.4298], ["H", "2i", 0.2399, 0.9199, 0.5775], ["H", "2i", 0.2536, 0.4642, 0.4761], ["H", "2i", 0.2302, 0.166, 0.9338], ["H", "2i", 0.2755, 0.3313, 0.6111], ["H", "2i", 0.3483, 0.7794, 0.8638], ["H", "2i", 0.3985, 0.7568, 0.1744], ["H", "2i", 0.3892, 0.4998, 0.8841], ["H", "2i", 0.4427, 0.1437, 0.5294], ["H", "2i", 0.4289, 0.6303, 0.9901], ["Zn", "2i", 0.1992, 0.2034, 0.2892], ["C", "2i", 0.0111, 0.7885, 0.3045], ["C", "2i", 0.1157, 0.9154, 0.2842], ["C", "2i", 0.1378, 0.5345, 0.4958], ["C", "2i", 0.1747, 0.0059, 0.6083], ["C", "2i", 0.1918, 0.2335, 0.6279], ["C", "2i", 0.2591, 0.9661, 0.907], ["C", "2i", 0.2869, 0.1291, 0.5836], ["C", "2i", 0.3325, 0.9494, 0.214], ["C", "2i", 0.3337, 0.0976, 0.8962], ["C", "2i", 0.3971, 0.8827, 0.8569], ["C", "2i", 0.4589, 0.8589, 0.1647], ["C", "2i", 0.4968, 0.4532, 0.0425], ["P", "2i", 0.187, 0.3921, 0.0877], ["P", "2i", 0.2565, 0.6387, 0.6203], ["O", "2i", 0.0201, 0.3306, 0.9793], ["O", "2i", 0.0893, 0.7317, 0.6462], ["O", "2i", 0.0926, 0.5062, 0.1452], ["O", "2i", 0.1857, 0.2808, 0.1516], ["O", "2i", 0.2494, 0.5452, 0.7114], ["O", "2i", 0.47, 0.299, 0.3948]], "relaxed_in": "r²SCAN+rVV10", "starting_structure": "a measured one from the Crystallography Open Database"}, "ground_state": {"method": "r²SCAN+rVV10", "program": "dft", "energy_above_hull_meV_per_atom": 140, "magnetic_order": "none"}, "notes_on_the_results": {"notes": ["Electrons, whose edge lies at Γ: 4.02 mₑ at 3° from [10−1], 43.2 at 28° from a and 640 normal to the ac plane, with a harmonic mean of 11.0. Within the layers the mass runs from 4.02 mₑ at 3° from [10−1] to 43.2 at 28° from a, with a harmonic mean of 7.36. Their density-of-states mass, with all bands and valleys, is 11.5 mₑ. At the edge's own wavevector, the next band lies 0.20 eV higher. Among the states within 0.1 eV of the edge, that vertical distance falls to about 0.05 eV.", "Holes, whose edge lies at the zone-boundary point k = (0.5, 0, −0.5): 2.81 mₑ at 12° from a, 5.85 at 13° from c and 52 at 2° from the normal to the ac plane, with a harmonic mean of 5.49. Within the layers the mass runs from 2.81 mₑ at 12° from a to 5.86 at 13° from c, with a harmonic mean of 3.80. Their density-of-states mass, with all bands and valleys, is 4.15 mₑ. At the edge's own wavevector, the next band lies 0.32 eV lower. Among the states within 0.1 eV of the edge, that vertical distance falls to about 0.13 eV.", "HSE06 puts the valence top at zone-boundary point k = (0, 0, 0.5), so the holes' masses may differ from these."], "on_the_method": {"known_error": "We have no test on bands as narrow as its electrons' and holes', whose masses depend strongly on the functional, and whose real carriers often hop as small polarons."}}, "run_times": {"this_property": ["r²SCAN+rVV10 single point with band energies, 4 runs (74 atoms, 16 k-points): from 26 s (bands at 50 k-points) to 1.7 min (bands at 320 k-points) on 16 vCPUs (AMD EPYC), summing to 4.6 min.", "BoltzTraP2, band interpolation and Boltzmann transport (74 atoms, 8 bands, 314 irreducible k-points): 3 s on 4 vCPUs (AMD EPYC).", "Together these used 74 vCPU-minutes."]}}